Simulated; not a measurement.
{"formula": "CsSr2GaO4", "space_group": "Cmcm", "property": "effective masses", "method": {"name": "r²SCAN without spin–orbit coupling or phonons, as the bare bands' conductivity masses, averaged over each edge's carriers at 300 K", "program": "The DFT code and BoltzTraP2 26.3.1", "known_error": "We have no test on bands as narrow as its holes', whose masses depend strongly on the functional, and whose real carriers often hop as small polarons, while in our tests the electrons' masses of 12 semiconductors were 8% off HSE06's."}, "notes": ["A carrier's mass is the harmonic mean over directions.", "The distance to the next band is the least at one k-point, among the states within 0.1 eV of the edge.", "Coordinates of k are in the reciprocal axes of the conventional cell.", "The remaining notes are on the crystal's structure and ground state.", "The gap in r²SCAN is typically 20 to 30% too narrow, by our tests."], "caution": "Some of these results are doubtful; see the notes after them.", "structure": {"cell": {"a": 3.529, "b": 13.124, "c": 12.342}, "sites": [["Cs", "4c", 0, 0.0838, 0.25], ["Sr", "8f", 0, 0.3705, 0.0355], ["Ga", "4c", 0, 0.813, 0.25], ["O", "4a", 0, 0, 0], ["O", "4c", 0, 0.3844, 0.25], ["O", "8f", 0, 0.25, 0.619]], "relaxed_in": "r²SCAN", "starting_structure": "a calculated one from the Alexandria database"}, "values": {"electron_mass_mₑ": 0.46, "electron_masses_by_direction_mₑ": {"along a": 0.35, "along c": 0.5, "along b": 0.59}, "electron_density_of_states_mass_mₑ": 0.45, "effective_density_of_conduction_states_at_300_K_per_cm3": 7.7e+18, "conduction_bottom_at": "Γ", "distance_to_the_next_conduction_band_eV": 0.64, "hole_mass_mₑ": 4.6, "hole_masses_by_direction_mₑ": {"along a": 2.6, "along c": 4.8, "along b": 18}, "hole_density_of_states_mass_mₑ": 9.9, "effective_density_of_valence_states_at_300_K_per_cm3": 7.8e+20, "valence_top_at": "zone-boundary point k = (0, 1, 0)", "distance_to_the_next_valence_band_eV": 0.0}, "ground_state": {"method": "r²SCAN", "program": "dft", "energy_above_hull_meV_per_atom": 43, "magnetic_order": "none"}, "notes_on_the_results": {"notes": ["HSE06 puts the valence top at zone-boundary point k = (0.5, 0.5, 0), so the holes' masses may differ from these."]}, "run_times": {"this_property": ["r²SCAN single point with band energies, 5 runs (16 atoms, 48 k-points): from 11 s (bands at 50 k-points) to 25 s (bands at 263 k-points) on 16 vCPUs (Intel Xeon), summing to 93 s.", "r²SCAN single point with band energies (16 atoms, 48 k-points, bands at 31 k-points): 36 s on 4 vCPUs (Intel Xeon).", "BoltzTraP2, band interpolation and Boltzmann transport (16 atoms, 8 bands, 554 irreducible k-points): 12 s on 4 vCPUs (AMD EPYC).", "Together these used 28 vCPU-minutes."]}}